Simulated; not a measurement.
{"formula": "C9H6O7Sr", "space_group": "P-1", "property": "Seebeck coefficient against doping and temperature", "of": {"carriers": "holes"}, "method": {"name": "Boltzmann equation at a constant relaxation time, on HSE06's bands with spin–orbit coupling, as our own script fitted them to its levels and r²SCAN's", "program": "The DFT code and BoltzTraP2 26.3.1", "known_error": "In our only tests with gaps over 1 eV in r²SCAN, on three oxides and TiCoSb, whose gaps reach 2.2 eV, it fell short of all 14 measured coefficients, typically by a third. Our checks add no k-points between the lines that a note describes, so a value can occasionally be off by several times what they show, above all where many bands cross near an edge, as in a supercell."}, "notes": ["Each mass is that of one parabolic band with as many holes and the same conductivity or Seebeck coefficient.", "The values without an axis are for grains of all orientations side by side. In so low a symmetry the axes are the conductivity's principal ones, which are found anew at each doping and temperature.", "While one sign of carrier conducts, the coefficient depends on how the relaxation time changes with energy, and not on its length. The second set of values has scattering in proportion to the density of states, which in doped crystals missed measurements by more, nearly always falling short, and sometimes had the wrong sign.", "The highest power factor is sought among the dopings of 10¹⁷ to 10²¹ per cm³ that give the coefficient the carriers' own sign, and leave the Fermi level within 0.5 eV of the gap.", "Doping only moves the Fermi level in the static crystal's bands, which is crude at 10²¹ per cm³. Phonon drag and polarons are left out, and whether the crystal can be so doped or so heated isn't calculated.", "The remaining notes are on the crystal's structure and ground state.", "The gap in r²SCAN+rVV10 is typically 20 to 30% too narrow, by our tests."], "values": {"net_doping_per_cm3": [1e+18, 1e+19, 1e+20, 1e+21], "seebeck_coefficient_microvolt_per_K": {"300 K": [692, 494, 297, 112], "600 K": [748, 550, 351, 151], "900 K": [768, 570, 371, 168]}, "seebeck_coefficient_with_scattering_by_density_of_states_microvolt_per_K": {"300 K": [653, 455, 259, 85], "600 K": [725, 526, 328, 134], "900 K": [755, 557, 358, 159]}, "seebeck_coefficient_by_axis_microvolt_per_K": {"best conducting": {"300 K": [697, 499, 302, 118], "600 K": [752, 554, 356, 155], "900 K": [770, 572, 373, 169]}, "second": {"300 K": [670, 472, 273, 75], "600 K": [721, 522, 324, 123], "900 K": [749, 551, 352, 152]}, "third": {"300 K": [760, 561, 364, 162], "600 K": [787, 588, 389, 181], "900 K": [795, 597, 398, 192]}}, "conductivity_over_relaxation_time_1e18_per_ohm_m_s": {"300 K": [0.0075, 0.075, 0.74, 6.2], "600 K": [0.0053, 0.053, 0.53, 4.6], "900 K": [0.004, 0.04, 0.4, 3.5]}, "conductivity_over_relaxation_time_by_axis_1e18_per_ohm_m_s": {"best conducting": {"300 K": [0.015, 0.15, 1.5, 13], "600 K": [0.011, 0.11, 1.1, 10], "900 K": [0.0087, 0.087, 0.86, 7.8]}, "second": {"300 K": [0.0061, 0.06, 0.58, 3.9], "600 K": [0.0035, 0.035, 0.34, 2.6], "900 K": [0.0023, 0.023, 0.23, 1.9]}, "third": {"300 K": [0.001, 0.01, 0.1, 1.2], "600 K": [0.0011, 0.011, 0.11, 1.1], "900 K": [0.00097, 0.0097, 0.097, 0.92]}}, "fermi_level_below_the_valence_band_top_eV": {"300 K": [-0.15, -0.09, -0.03, 0.05], "600 K": [-0.36, -0.24, -0.12, 0.02], "900 K": [-0.58, -0.4, -0.22, -0.02]}, "conductivity_mass_in_electron_masses": {"300 K": [3.7, 3.8, 3.8, 4.6], "600 K": [5.3, 5.3, 5.4, 6.1], "900 K": [7.0, 7.0, 7.1, 8.0]}, "seebeck_mass_in_electron_masses": {"300 K": [4.7, 4.7, 4.6, 4.1], "600 K": [3.6, 3.6, 3.5, 3.1], "900 K": [2.8, 2.8, 2.8, 2.4]}, "highest_power_factor_over_relaxation_time_1e10_W_per_m_K2_s": {"300 K": 9.2, "600 K": 11, "900 K": 10}, "doping_at_that_power_factor_per_cm3": {"300 K": 4e+20, "600 K": 6e+20, "900 K": 7e+20}, "seebeck_coefficient_at_that_power_factor_microvolt_per_K": {"300 K": 176, "600 K": 192, "900 K": 199}, "gap_of_these_bands_eV": 4.3}, "structure": {"cell": {"a": 6.704, "b": 6.841, "c": 10.723, "alpha": 88.6, "beta": 83.07, "gamma": 73.5}, "sites": [["Sr", "2i", 0.2372, 0.2536, 0.0523], ["H", "2i", 0.2221, 0.1862, 0.6275], ["H", "2i", 0.2734, 0.6892, 0.6064], ["H", "2i", 0.3296, 0.8629, 0.8279], ["H", "2i", 0.4197, 0.2257, 0.3197], ["H", "2i", 0.4111, 0.6215, 0.8139], ["H", "2i", 0.469, 0.3239, 0.5826], ["C", "2i", 0.0137, 0.7858, 0.149], ["C", "2i", 0.0115, 0.7506, 0.5012], ["C", "2i", 0.0572, 0.2172, 0.6175], ["C", "2i", 0.0862, 0.7732, 0.2764], ["C", "2i", 0.1355, 0.245, 0.3836], ["C", "2i", 0.2237, 0.7121, 0.5134], ["C", "2i", 0.2993, 0.7349, 0.2891], ["C", "2i", 0.3667, 0.7039, 0.4077], ["C", "2i", 0.454, 0.742, 0.1773], ["O", "2i", 0.0762, 0.2692, 0.2787], ["O", "2i", 0.0984, 0.6377, 0.0739], ["O", "2i", 0.1327, 0.0639, 0.8776], ["O", "2i", 0.3319, 0.2147, 0.4029], ["O", "2i", 0.3744, 0.397, 0.8378], ["O", "2i", 0.408, 0.8898, 0.1035], ["O", "2i", 0.4572, 0.7479, 0.8084]], "relaxed_in": "r²SCAN+rVV10", "starting_structure": "a measured one from the Crystallography Open Database"}, "ground_state": {"method": "r²SCAN+rVV10", "program": "dft", "energy_above_hull_meV_per_atom": 132, "magnetic_order": "none"}, "notes_on_the_results": {"notes": ["The bands are r²SCAN's, corrected by a fit to HSE06's own levels at 36 k-points. Near the edges the fit misses a point that is left out of it by about 8 meV, on average.", "The bands have a gap of 4.30 eV, against a gap of 3.44 eV in r²SCAN with spin–orbit coupling.", "Within 0.3 eV of their top, the valence bands have maxima at Γ (one valley) and at the zone-boundary point k = (0.5, 0, 0.5) (one valley, 0.05 eV lower). Here k is in the reciprocal axes of the conventional cell. Valleys with a barrier of under 15 meV between them count as one. Where two bands cross, the interpolation can make the crossing look like a valley.", "The sums count the calculated bands' states within 1.2 eV of the band edges, with BoltzTraP2's limit on the Fermi function's argument (fd._FD_XMAX) set to 60. For the second set, our script finds the mean squared velocity at each energy in bins of 0.005 meV, on up to eight randomly shifted k-meshes.", "BoltzTraP2 interpolated the bands from 429 k-points that symmetry leaves distinct, and misses further points near the edges by about 1 meV. The crystal's lattice planes lie up to 10.6 Å apart, so each k-point near a band edge was put on a line of 12 across the zone, at right angles to those planes. As a check, the sums were repeated with lines of half as many, and with a Fourier series that is smoother from one line to the next, each time with other random shifts. That changes the given tables of Seebeck coefficients and conductivities by 2% or less, with a coefficient's size taken as at least 86 μV/K and at most 500."]}, "run_times": {"this_property": ["r²SCAN single point, 2 runs (46 atoms): 10 s (24 k-points) and 13 s (90 k-points) on 16 vCPUs (AMD EPYC).", "r²SCAN single point with band energies, 2 runs (46 atoms, 24 k-points): 13 s (bands at 44 k-points) and 21 s (bands at 110 k-points) on 16 vCPUs (AMD EPYC).", "r²SCAN+SOC single point with band energies, 5 runs (46 atoms, 24 k-points): from 29 s (bands at 46 k-points) to 2.4 min (bands at 43 k-points) on 16 vCPUs, summing to 5.0 min.", "Gaussian-process model of a hybrid's correction to the bands, 3 runs: 1 to 2 s each on 4 vCPUs (AMD EPYC), summing to 5 s.", "HSE06+SOC single point with band energies, 3 runs (46 atoms, 8 k-points, light settings): from 2.8 min (bands at 12 k-points) to 3.4 min (bands at 9 k-points) on 32 vCPUs (Intel Xeon), summing to 9.1 min.", "r²SCAN+SOC single point with band energies, 4 runs (46 atoms, 24 k-points): from 2.5 min to 3.9 min (both of those: bands at 75 k-points) on 16 vCPUs (Intel Xeon), summing to 13 min.", "BoltzTraP2, band interpolation and Boltzmann transport, 3 runs (46 atoms, 13 bands): from 19 s to 21 s (both of those: 429 irreducible k-points) on 4 vCPUs (AMD EPYC), summing to 59 s.", "BoltzTraP2, band interpolation and search for valleys (46 atoms, 13 bands, 134 irreducible k-points): 4 s on 4 vCPUs (AMD EPYC).", "Together these used 10 vCPU-hours."]}}